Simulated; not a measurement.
{"formula": "Sc2Ti3Zn2", "space_group": "R3m", "property": "plasma frequency and Fermi velocity", "method": {"name": "r²SCAN", "program": "The DFT code and BoltzTraP2 26.3.1", "known_error": "In our tests on 28 metals, its plasma frequencies missed the measured ones by 13% in the median and were mostly too high, most of all in the magnets Fe and FeSn, at 1.7 and 2.6 times the measured."}, "notes": ["BoltzTraP2 interpolated the bands from 512 irreducible k-points. The sums over the Fermi surface are at 300 K, without spin–orbit coupling. The plasma frequency is Drude's, unscreened. All electrons are taken to have one mean free path λ, which isn't calculated. Correlations that make electrons heavier are left out.", "These are the figures of the magnetic order that is given, and can change much with that order."], "caution": "The crystal's structure or ground state is in some doubt; see the notes after the results.", "values": {"plasma_frequency_eV": 1.65, "rms_fermi_velocity_1e5_m_per_s": 1.74, "resistivity_times_mean_free_path_1e-16_ohm_m2": 33.8, "lowest_plasma_frequency_eV": 1.62, "highest_plasma_frequency_eV": 1.67, "resistivity_times_mean_free_path_along_best_axis_1e-16_ohm_m2": 33.2, "resistivity_times_mean_free_path_along_worst_axis_1e-16_ohm_m2": 34.2, "spin_polarisation_of_current_percent": -16}, "structure": {"cell": {"a": 4.611, "c": 20.491}, "sites": [["Sc", "3a", 0, 0, 0], ["Sc", "3a", 0, 0, 0.4344], ["Ti", "3a", 0, 0, 0.1698], ["Ti", "3a", 0, 0, 0.5744], ["Ti", "3a", 0, 0, 0.8465], ["Zn", "3a", 0, 0, 0.2954], ["Zn", "3a", 0, 0, 0.7129]], "relaxed_in": "r²SCAN", "starting_structure": "a calculated one from the Open Quantum Materials Database"}, "ground_state": {"method": "r²SCAN", "program": "dft", "energy_above_hull_meV_per_atom": 78, "magnetic_order": "ferrimagnetic", "kind_of_order_is_decided_in_this_method": false}, "notes_on_the_results": {"notes": ["The plasma frequency is 1.67 eV in the ab plane and 1.62 along c, with a root mean square of 1.65.", "The resistivity times λ is 34.2 × 10⁻¹⁶ Ω m² in the ab plane and 33.2 along c, with a harmonic mean of 33.8.", "The mean plasma frequency is 1.07 eV for the majority spin and 1.26 eV for the minority spin, which add in squares. In these sums the two spins have 0.31 and 0.31 states per eV and atom, with root-mean-square velocities of 1.60 and 1.86 × 10⁵ m/s. With one relaxation time, the current's spin polarisation is 16%, in favour of the minority spin.", "The remaining notes are on the crystal's structure and ground state.", "DFT often gives a metal weak moments that the real one lacks, so this one's may not be real."]}, "run_times": {"this_property": ["r²SCAN single point with band energies, 5 runs (7 atoms, 864 k-points, spin-polarised): from 23 s (bands at 80 k-points) to 34 s (bands at 168 k-points) on 16 vCPUs (AMD EPYC), summing to 2.6 min.", "BoltzTraP2, band interpolation and Boltzmann transport, 3 runs (7 atoms, 12 bands): from 7 s (80 irreducible k-points) to 9 s (512 irreducible k-points) on 4 vCPUs (AMD EPYC), summing to 23 s.", "Together these used 43 vCPU-minutes."]}}